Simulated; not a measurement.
{"formula": "Rh2Pt8Ag", "space_group": "C2/m", "property": "plasma frequency and Fermi velocity", "method": {"name": "r²SCAN", "program": "The DFT code and BoltzTraP2 26.3.1", "known_error": "In our tests on 28 metals, its plasma frequencies missed the measured ones by 13% in the median and were mostly too high, most of all in the magnets Fe and FeSn, at 1.7 and 2.6 times the measured."}, "notes": ["BoltzTraP2 interpolated the bands from 15425 irreducible k-points. The sums over the Fermi surface are at 300 K, without spin–orbit coupling. The plasma frequency is Drude's, unscreened. All electrons are taken to have one mean free path λ, which isn't calculated. Correlations that make electrons heavier are left out.", "These are the figures of the magnetic order that is given, and can change much with that order.", "The remaining notes are on the crystal's structure and ground state.", "The magnetic orders were compared without spin–orbit coupling, which is strong on Rh, and can change which is lowest.", "r²SCAN can give a metal moments that are too large, or that the real one lacks, and can choose the wrong order."], "values": {"plasma_frequency_eV": 4.34, "rms_fermi_velocity_1e5_m_per_s": 2.94, "resistivity_times_mean_free_path_1e-16_ohm_m2": 9.24, "lowest_plasma_frequency_eV": 4.01, "highest_plasma_frequency_eV": 4.67, "resistivity_times_mean_free_path_along_best_axis_1e-16_ohm_m2": 8.03, "resistivity_times_mean_free_path_along_worst_axis_1e-16_ohm_m2": 10.8, "spin_polarisation_of_current_percent": 24}, "structure": {"cell": {"a": 14.231, "b": 3.909, "c": 6.228, "beta": 105.14}, "sites": [["Rh", "4i", 0.2731, 0, 0.3659], ["Pt", "4i", 0.0939, 0, 0.4572], ["Pt", "4i", 0.1838, 0, 0.9149], ["Pt", "4i", 0.3609, 0, 0.8091], ["Pt", "4i", 0.4517, 0, 0.276], ["Ag", "2a", 0, 0, 0]], "relaxed_in": "r²SCAN", "starting_structure": "a calculated one from the Alexandria database"}, "ground_state": {"method": "r²SCAN", "program": "dft", "energy_above_hull_meV_per_atom": 33, "magnetic_order": "ferromagnetic"}, "notes_on_the_results": {"notes": ["The plasma frequency is 4.67 eV along b, 4.32 at 4° from the normal to the ab plane and 4.01 at 4° from a, with a root mean square of 4.34.", "The resistivity times λ is 8.03 × 10⁻¹⁶ Ω m² along b, 9.32 along c and 10.8 normal to the bc plane, with a harmonic mean of 9.24.", "The mean plasma frequency is 3.42 eV for the majority spin and 2.68 eV for the minority spin, which add in squares. In these sums the two spins have 0.63 and 0.64 states per eV and atom, with root-mean-square velocities of 3.29 and 2.55 × 10⁵ m/s. With one relaxation time, the current's spin polarisation is 24%, in favour of the majority spin."]}, "run_times": {"this_property": ["r²SCAN single point with band energies, 71 runs (11 atoms, 588 k-points, spin-polarised): from 48 s (bands at 428 k-points) to 3.0 min (bands at 391 k-points) on 16 vCPUs (Intel Xeon), summing to 98 min.", "BoltzTraP2, band interpolation and Boltzmann transport, 4 runs (11 atoms): from 7 s (21 bands, 128 irreducible k-points) to 61 s (22 bands, 2,740 irreducible k-points) on 4 vCPUs (AMD EPYC), summing to 96 s.", "BoltzTraP2, band interpolation and Boltzmann transport, 2 runs (11 atoms, 22 bands): 2.7 min (7,352 irreducible k-points) and 18 min (15,425 irreducible k-points) on 32 vCPUs.", "Together these used 37 vCPU-hours."]}}